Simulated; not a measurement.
{"material": "amorphous Si₉₁Y₉ oxynitride with 17% N", "nominal_atomic_percent": {"N": 10.93, "O": 53.38, "Si": 32.48, "Y": 3.21}, "how_its_cells_were_made": "The learned potential PET-MAD-S 1.6 cooled 6 melts of about 100 atoms (starting temperature 4000 to 4400 K) at 87 to 96 K/ps, with its pressure corrected to DFT's, to 45% of their starting temperature, and then to 300 K in a few ps. VASP, in r²SCAN+rVV10 without spin, then relaxed each glass's atoms and volume at 0 K. Springs kept the hot anions from pairing. So fast a quench leaves more disorder than a real glass has, and the composition may really crystallise or unmix.", "cell": "Number 2 of 6. One cell's values scatter about the glass's.", "atoms_in_the_cell": {"N": 11, "O": 54, "Si": 33, "Y": 3}, "structure": {"method": "A learned potential's quench, last relaxed in r²SCAN+rVV10 by our DFT code.", "cubic_cell_side_angstrom": 10.985, "positions_angstrom": {"N": [[6.11, 0.26, 4.18], [8.28, 0.56, 6.91], [1.59, 9.2, 7.59], [7.79, 0.84, 1.93], [4.08, 6.87, 3.57], [2.3, 0.55, 1.16], [4.61, 6.5, 5.88], [6.75, 5.62, 4.08], [2.45, 0.9, 7.63], [0.82, 10.81, 9.8], [5.66, 9.21, 9.98]], "O": [[7.64, 3.55, 2.42], [10.14, 1.98, 2.67], [10.57, 4.24, 1.35], [3.72, 0.08, 9.98], [2.1, 2.18, 9.87], [10.06, 2.49, 5.88], [9.94, 8.75, 10.59], [5.65, 10.36, 1.47], [10.16, 10.95, 1.0], [6.7, 7.8, 5.02], [7.37, 9.3, 7.9], [10.77, 4.16, 3.99], [0.18, 9.61, 5.46], [2.06, 6.37, 7.68], [2.23, 3.69, 7.65], [4.64, 10.34, 7.61], [4.36, 1.43, 5.85], [5.0, 4.78, 7.88], [5.27, 4.56, 2.14], [8.77, 4.85, 5.62], [7.08, 6.0, 6.85], [5.94, 2.42, 0.76], [9.5, 10.88, 3.8], [3.42, 3.0, 1.09], [2.82, 10.26, 5.55], [0.09, 4.84, 6.63], [7.06, 3.65, 9.06], [7.52, 9.4, 3.09], [8.99, 7.33, 5.75], [7.89, 7.36, 9.47], [6.44, 0.53, 9.06], [2.73, 6.83, 1.23], [9.0, 10.85, 9.5], [0.5, 6.29, 0.09], [4.44, 2.51, 8.69], [1.53, 2.75, 2.75], [5.48, 7.31, 8.31], [9.41, 2.63, 8.44], [1.15, 8.9, 1.07], [2.07, 7.72, 5.23], [1.27, 10.58, 3.24], [3.79, 1.55, 3.31], [10.92, 0.63, 7.31], [9.51, 4.74, 9.87], [4.95, 4.43, 10.46], [5.22, 7.73, 1.29], [2.36, 5.17, 5.37], [7.56, 8.66, 0.67], [2.1, 7.86, 9.84], [5.74, 3.04, 4.26], [3.32, 9.17, 2.35], [10.8, 7.33, 8.47], [8.5, 2.64, 0.06], [9.03, 6.46, 0.72]], "Si": [[8.57, 3.36, 9.62], [2.24, 0.64, 10.47], [10.15, 4.08, 5.46], [2.82, 2.39, 8.42], [4.87, 3.64, 0.89], [1.99, 10.02, 1.97], [1.14, 10.81, 8.1], [1.64, 9.14, 5.87], [5.98, 9.02, 0.66], [6.38, 4.16, 3.28], [5.07, 1.53, 4.37], [3.16, 6.56, 5.02], [9.56, 1.56, 7.2], [2.79, 1.91, 2.11], [1.57, 7.49, 0.33], [5.54, 6.8, 4.44], [5.05, 10.61, 9.18], [7.79, 10.87, 8.35], [10.17, 5.4, 0.3], [8.66, 7.82, 10.9], [7.78, 6.31, 5.31], [5.5, 6.14, 7.22], [1.74, 5.01, 6.87], [7.47, 2.35, 1.3], [9.39, 0.55, 2.32], [3.65, 0.2, 6.62], [0.02, 3.32, 2.61], [3.83, 7.65, 2.1], [1.37, 7.7, 8.41], [5.41, 3.78, 9.05], [10.23, 10.36, 10.48], [6.59, 8.27, 8.91], [6.68, 10.71, 2.71]], "Y": [[7.98, 9.7, 5.11], [9.29, 6.25, 7.67], [0.31, 0.59, 4.73]]}}, "density": {"method": "The volume that VASP's r²SCAN+rVV10 gave after the learned potential's quench.", "known_error": "It was 4% from the measured density (root mean square) in 45 oxide glasses and dense films.", "g_per_cm3": 2.77}, "thermal_conductivity": {"method": "Calculated by the harmonic theory of Allen and Feldman, in r²SCAN+rVV10 without spin, by our plane-wave PAW DFT code. That relaxed the cell's atoms again at its volume, to 0.003 eV/Å, and found its force constants by perturbation theory, at 500 eV and Γ. They were interpolated to 4×4×4 wavevectors, with the long-ranged forces of the Born charges. A mode's diffusivity sums its couplings to the others by the heat flux, and we gave that sum's delta function a Gaussian's standard deviation of 1.5 meV, which is four spacings of the lower half of the modes. The modes have Bose–Einstein statistics, and the structure is frozen at every temperature. Anharmonicity, the long free paths of sound waves, any electrons' heat and a film's interfaces are left out.", "known_error": "It usually reads low, and it failed its check on films. For about 55 bulk oxide glasses at room temperature, it gave a median 0.8 of the measured value, and 0.65 to 1.1 for eight in ten. About a quarter of those were measured as diffusivities, which we multiplied by our own heat capacities. For 19 oxide and nitride films the median was 0.8 too, but that range was 0.5 to 1.6, and it predicted the changes between one laboratory's films no better than assuming none. In–Zn and In–Ga–Zn oxides read 0.45 to 0.75, and no oxide of Hf or Zr could be checked. Other temperatures are nearly unchecked, and the cold values can be much lower still, as Si₃N₄'s was at 100 K.", "at_300_k_w_per_m_k": 1.02, "along_x_y_and_z_at_300_k_w_per_m_k": [1.02, 1.03, 1.0], "by_temperature_w_per_m_k": {"100 K": 0.462, "150 K": 0.673, "200 K": 0.824, "250 K": 0.934, "300 K": 1.02, "400 K": 1.13, "500 K": 1.21, "600 K": 1.25}}, "dielectric_response": {"method": "Perturbation theory in r²SCAN+rVV10 by our DFT code, on a shifted 2×2×2 mesh, with the ions' part from the harmonic modes at Γ. One soft mode can dominate that part in a cell.", "known_error": "These weren't themselves checked against measurements. In 356 oxide cells both constants were a median 2% above those of a method in VASP, whose static constant erred by about 25% against measured oxides. That one was 1.6 to 1.8 times too high for five of nine films with much La or Zr, and only 0.4 to 0.6 of the four highest measured constants, those of Nb₂O₅, SrTa₂O₆, LaLuO₃ and a bismuth borate.", "electronic_dielectric_constant": 2.65, "static_dielectric_constant": 6.29, "mean_born_charges_e": {"N": -2.06, "O": -1.78, "Si": 3.27, "Y": 3.58}}, "run_times": ["r²SCAN+rVV10 relaxation, perturbation theory with a field and Allen–Feldman sums in our DFT code (101 atoms): 400 s on 16 vCPUs (AMD EPYC)."]}